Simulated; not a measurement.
{"formula": "Ba3Zn5In2O11", "space_group": "F-43m", "property": "band gap", "method": {"name": "HSE06, without phonons or spin–orbit coupling, but for the values that name the coupling", "program": "dft", "known_error": "In our tests on 31 oxides and halides of Zn, Cd, Ga, In, Ge, Sn or Sb, HSE06's gap was nearly always narrower than the measured one, by 0.55 eV on average."}, "notes": ["Coordinates of k are in the reciprocal axes of the conventional cell."], "structure": {"cell": {"a": 13.357}, "sites": [["Ba", "24f", 0.2061, 0, 0], ["Zn", "16e", 0.4169, 0.4169, 0.4169], ["Zn", "24g", 0.0818, 0.25, 0.25], ["In", "16e", 0.6651, 0.6651, 0.6651], ["O", "4a", 0, 0, 0], ["O", "4b", 0.5, 0.5, 0.5], ["O", "16e", 0.1584, 0.1584, 0.1584], ["O", "16e", 0.8315, 0.8315, 0.8315], ["O", "48h", 0.1656, 0.1656, 0.5024]], "relaxed_in": "r²SCAN", "starting_structure": "a measured one from the Crystallography Open Database"}, "values": {"band_gap_eV": 3.4, "gap_type": "direct", "valence_top_at": "Γ", "conduction_bottom_at": "Γ", "least_direct_gap_eV": 3.4, "band_gap_with_spin_orbit_eV": 3.39}, "ground_state": {"method": "r²SCAN", "program": "dft", "energy_above_hull_meV_per_atom": 0, "band_gap_eV": 2.29, "magnetic_order": "none"}, "notes_on_the_results": {"notes": ["The valence bands are as high at a point near k = (0.24, 0.24, 0), to within 0.01 eV.", "The gap with spin–orbit coupling is HSE06's, less the 0.01 eV that the coupling takes from the gap in r²SCAN on this structure."]}, "run_times": {"this_property": ["HSE06 single point with band energies (42 atoms, 16 k-points, bands at 3 k-points): 82 s on 16 vCPUs (AMD EPYC).", "r²SCAN+SOC single point with band energies (42 atoms, 16 k-points, with a search for the band edges over many further k-points): 2.4 min on 16 vCPUs (AMD EPYC).", "Together these used 59 vCPU-minutes.", "Of these, the runs added for a study of the band edges with spin–orbit coupling (methods run: r²SCAN+SOC) used 38 vCPU-minutes.", "A calculation may also rest on runs that weren't added for it."]}}